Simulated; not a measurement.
{"formula": "CaIrZn3", "space_group": "P4/nmm", "property": "dilute substitutional solute", "of": {"solute": "Mn"}, "method": {"name": "r²SCAN supercell, relaxed in a fixed cell and corrected for its strain", "program": "dft", "known_error": "In pure non-magnetic metals, plain r²SCAN missed 22 measured heats of solution by 0.13 eV on average and up to 0.5, 32 changes of volume by 0.6 Å³ and up to 3.8, with transition metals' the worst, and 18 bindings with a vacancy by 0.07 eV and up to 0.2, and all three heats at saturation were 0.3 to 0.7 eV too high; no compound was checked."}, "notes": ["One atom of Mn took the place of one of Zn or Ir or Ca in a supercell of 60 atoms that repeats every 10.1 Å, and the atoms were relaxed in the fixed cell. Each of four unlike sites was calculated.", "An element's sites are numbered in the order in which the structure lists them.", "The values leave out spin–orbit coupling."], "caution": "Some of these results are doubtful; see the notes after them.", "structure": {"origin_choice": 2, "cell": {"a": 6.128, "c": 5.12}, "sites": [["Ca", "2a", 0.75, 0.25, 0], ["Ir", "2c", 0.25, 0.25, 0.2792], ["Zn", "2c", 0.25, 0.25, 0.804], ["Zn", "4e", 0, 0, 0.5]], "relaxed_in": "r²SCAN", "starting_structure": "a calculated one from the Open Quantum Materials Database"}, "values": {"replaces": "Zn", "site": ["Zn", "4e", 0, 0, 0.5], "heat_of_solution_from_its_element_eV": 0.37, "chemical_potential_of_the_replaced_atom_for_that_heat_from_its_element_eV": -0.19, "heat_of_solution_at_saturation_eV": 0.58, "change_of_volume_Å3_per_solute_atom": 1.3, "solute_moment_μB": 4.0}, "ground_state": {"method": "r²SCAN", "program": "dft", "energy_above_hull_meV_per_atom": 40, "magnetic_order": "none"}, "notes_on_the_results": {"notes": ["Its heat of solution on Zn2 is 0.37 eV, counted from antiferromagnetic δ-Mn (space group Im-3m, lower in r²SCAN than its usual form). By these energies the host lies above a mixture of other phases, and so can't grow in equilibrium. The conditions that those would set stand in for its growth, with a chemical potential, counted from the element at 0 K, of −0.19 eV for Zn. The heat would be 0.46 eV on Zn1, 0.78 eV on Ir and 1.53 eV on Ca. At saturation the heat on Zn2 is 0.58 eV, with chemical potentials, counted from the elements at 0 K, of −0.21 eV for Mn and −0.19 eV for Zn, in equilibrium with solid CaZn₅ from the Materials Project, solid CaIrZn₂ (structure by analogy), solid Ca₂Ir₃Zn₁₄ from our own calculations and solid Mn₃Ir (structure by analogy). That heat depends on how stable solid CaIrZn₂, solid Ca₂Ir₃Zn₁₄ and solid Mn₃Ir really are, for which only a predicted structure was used. The higher the heat at saturation, the less dissolves. The host lies 40 meV per atom above its competing phases of other formulas, and is taken as level with them for the chemical potentials, which is a convention: setting them by the host and some of those phases could move a heat by many times that much.", "With the Mn on Zn2, relaxing moves the nearest atoms: 2 Ir by 0.05 Å outwards; 2 Zn by 0.02 Å outwards. The Mn stays on the site, and as nearest neighbours has 2 Ir at 2.49 Å and 2 Zn at 2.68 Å. By the cell's stress and the host's bulk modulus, each atom of Mn would swell the crystal by 1.3 Å³, or 7% of a mean atom's volume. The Mn has a moment of 3.99 μB. A real solute's may fluctuate or be screened, which this calculation can't show, and its size and heat depend on it. The cell has a net moment of 4.58 μB, along the solute's.", "On Zn1 the Mn would change the volume by +1.9 Å³, has a moment of 3.88 μB, and has 2 Ir at 2.45 to 2.74 Å and 4 Zn at 2.67 Å. On Ir it would change the volume by +1.2 Å³, has a moment of 3.78 μB, and has 6 Zn at 2.49 to 2.74 Å. On Ca it would change the volume by −5.4 Å³, ends 0.75 Å off the site, has a moment of 4.41 μB, and has 8 Zn at 2.80 to 3.35 Å and 2 Ir at 2.85 Å.", "No site between the atoms was calculated. Each cell was relaxed again after the Mn had been pushed 0.3 Å off its place, so that no symmetry could hold it. That lowered the cell's energy by 0.03 eV for the lone Mn on Ca, and the results above are for that form. A lower form may still have been missed. Zero-point motion and the entropy of vibrations are left out."]}, "run_times": {"this_property": ["Choice of a supercell: 2 s on 16 vCPUs (AMD EPYC).", "r²SCAN single point, 3 runs (10 atoms, 864 k-points): 76 s to 2.3 min each on 4 vCPUs (Intel Xeon), summing to 5.4 min.", "r²SCAN single point, 10 runs (60 atoms, spin-polarised): from 34 s (16 k-points) to 14 min (144 k-points) on 16 vCPUs, summing to 52 min.", "r²SCAN relaxation in a fixed cell, 17 runs (60 atoms, 16 k-points): from 26 s (4 steps) to 5.5 min (spin-polarised, 5 steps) on 16 vCPUs, summing to 39 min.", "Together these used 25 vCPU-hours.", "Its runs, timed or not, include those on the perfect crystal, but not any shared ones behind its elements' energies and its competing phases."]}}